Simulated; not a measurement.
{"formula": "Rb3TlAc2O6", "space_group": "C2/m", "property": "effective masses", "method": {"name": "r²SCAN without spin–orbit coupling or phonons, as the bare bands' conductivity masses, averaged over each edge's carriers at 300 K", "program": "The DFT code and BoltzTraP2 26.3.1", "known_error": "In our tests against HSE06 with spin–orbit coupling, r²SCAN's mean masses were 8% off for the electrons of 12 semiconductors and 13% off for the holes of nine, which were mostly too light."}, "notes": ["A carrier's mass is the harmonic mean over directions.", "The distance to the next band is the least at one k-point, among the states within 0.1 eV of the edge.", "Spin–orbit coupling on its heavy atoms can change the masses markedly.", "Coordinates of k are in the reciprocal axes of the conventional cell.", "The remaining notes are on the crystal's structure and ground state.", "The gap in r²SCAN is typically 20 to 30% too narrow, by our tests.", "With spin–orbit coupling a gap in r²SCAN is usually too narrow, so it needn't be nearer the real one than the gap without."], "values": {"electron_mass_mₑ": 0.52, "electron_masses_by_direction_mₑ": {"at 8° from a": 0.48, "along b": 0.51, "at 8° from the normal to the ab plane": 0.59}, "electron_density_of_states_mass_mₑ": 0.5, "effective_density_of_conduction_states_at_300_K_per_cm3": 8.9e+18, "conduction_bottom_at": "Γ", "distance_to_the_next_conduction_band_eV": 3.04, "hole_mass_mₑ": 2.9, "hole_masses_by_direction_mₑ": {"at 2° from a": 2.4, "along b": 2.4, "at 2° from the normal to the ab plane": 5.6}, "hole_density_of_states_mass_mₑ": 6.8, "effective_density_of_valence_states_at_300_K_per_cm3": 4.5e+20, "valence_top_at": "near k = (0.46, 0, −0.57)", "distance_to_the_next_valence_band_eV": 0.0}, "structure": {"cell": {"a": 6.46, "b": 11.193, "c": 6.925, "beta": 107.91}, "sites": [["Rb", "2a", 0, 0, 0], ["Rb", "4g", 0, 0.3408, 0], ["Tl", "2d", 0, 0.5, 0.5], ["Ac", "4h", 0, 0.1671, 0.5], ["O", "4i", 0.244, 0, 0.6895], ["O", "8j", 0.2218, 0.3412, 0.6903]], "relaxed_in": "r²SCAN", "starting_structure": "a calculated one from the Alexandria database"}, "ground_state": {"method": "r²SCAN", "program": "dft", "energy_above_hull_meV_per_atom": 48, "magnetic_order": "none"}, "run_times": {"this_property": ["r²SCAN single point with band energies, 5 runs (12 atoms, 36 k-points): from 4 s (bands at 75 k-points) to 41 s (bands at 320 k-points) on 16 vCPUs, summing to 1.9 min.", "r²SCAN single point with band energies, 2 runs (12 atoms, 36 k-points): 13 s (bands at 1 k-point) and 22 s (bands at 14 k-points) on 4 vCPUs (Intel Xeon).", "BoltzTraP2, band interpolation and Boltzmann transport (12 atoms, 7 bands, 604 irreducible k-points): 27 s on 4 vCPUs (AMD EPYC).", "Together these used 34 vCPU-minutes."]}}